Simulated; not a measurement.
{"formula": "TiCo3", "space_group": "Pm-3m", "property": "plasma frequency and Fermi velocity", "method": {"name": "r²SCAN", "program": "The DFT code and BoltzTraP2 26.3.1", "known_error": "In our tests on 28 metals, its plasma frequencies missed the measured ones by 13% in the median and were mostly too high, most of all in the magnets Fe and FeSn, at 1.7 and 2.6 times the measured."}, "notes": ["BoltzTraP2 interpolated the bands from 168 irreducible k-points. The sums over the Fermi surface are at 300 K, without spin–orbit coupling. The plasma frequency is Drude's, unscreened. All electrons are taken to have one mean free path λ, which isn't calculated. Correlations that make electrons heavier are left out.", "These are the figures of the magnetic order that is given, and can change much with that order.", "The remaining notes are on the crystal's structure and ground state.", "r²SCAN puts the magnetic metals Cr, Fe and Co too low in energy beside many of their compounds, so one that has been made can seem unstable, most of all where that element is among its competing phases.", "r²SCAN can give a metal moments that are too large, or that the real one lacks, and can choose the wrong order."], "caution": "The crystal's structure or ground state is in some doubt; see the notes after the results.", "structure": {"cell": {"a": 3.587}, "sites": [["Ti", "1a", 0, 0, 0], ["Co", "3c", 0, 0.5, 0.5]], "relaxed_in": "r²SCAN", "starting_structure": "a measured one from the Crystallography Open Database"}, "values": {"plasma_frequency_eV": 4.67, "rms_fermi_velocity_1e5_m_per_s": 3.39, "resistivity_times_mean_free_path_1e-16_ohm_m2": 8.96, "spin_polarisation_of_current_percent": -53}, "ground_state": {"method": "r²SCAN", "program": "dft", "energy_above_hull_meV_per_atom": 44, "magnetic_order": "ferrimagnetic"}, "notes_on_the_results": {"notes": ["The mean plasma frequency is 2.26 eV for the majority spin and 4.08 eV for the minority spin, which add in squares. In these sums the two spins have 0.03 and 0.81 states per eV and atom, with root-mean-square velocities of 8.59 and 3.02 × 10⁵ m/s. With one relaxation time, the current's spin polarisation is 53%, in favour of the minority spin.", "The remaining notes are on the crystal's structure and ground state.", "Learned potentials relaxed some other structures of this formula and put them higher, and DFT didn't calculate them, so one may still be lower."]}, "run_times": {"this_property": ["r²SCAN single point with band energies, 3 runs (4 atoms, 4,394 k-points, spin-polarised): from 20 s (bands at 70 k-points) to 67 s (bands at 168 k-points) on 4 vCPUs, summing to 2.5 min.", "BoltzTraP2, band interpolation and Boltzmann transport, 2 runs (4 atoms, 10 bands): 21 s (168 irreducible k-points) and 23 s (70 irreducible k-points) on 4 vCPUs (AMD EPYC).", "Together these used 13 vCPU-minutes."]}}